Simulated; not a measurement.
{"formula": "NbFeRh14", "space_group": "P4/mmm", "property": "Bader charges", "method": {"name": "r²SCAN, with Bader's analysis of the density", "program": "our DFT code", "known_error": "In our tests on over 100 crystals, our DFT code's and VASP's mean charges of an element differed by 0.01 e in the median, and by about 0.3 e at most, in perchlorates, where our DFT code's match a calculation with all the electrons."}, "notes": ["Sites are numbered by element in the order of the structure's list, and are given only where an element's atoms differ by 0.05 e or more.", "A Bader charge is not an oxidation state: in a salt it's usually smaller, and in an alloy it also counts how the atoms share the space.", "Our own script averages the atoms' charges, and gives any maximum of the density on a bond between two like atoms of a non-metal or metalloid to those atoms.", "Electrons between the atoms, as in an electride, count as an atom's unless the density has a maximum there.", "The remaining notes are on the crystal's structure and ground state.", "r²SCAN puts the magnetic metals Cr, Fe and Co too low in energy beside many of their compounds, so one that has been made can seem unstable, most of all where that element is among its competing phases.", "r²SCAN can give a metal moments that are too large, or that the real one lacks, and can choose the wrong order."], "values": {"mean_charges_e": {"Nb": 1.48, "Fe": 0.79, "Rh": -0.16}, "charges_of_unlike_sites_e": {"Rh1": 0.03, "Rh2": -0.01, "Rh3": -0.04, "Rh4": -0.33, "Rh5": -0.19}, "mean_basin_volumes_Å3": {"Nb": 11.6, "Fe": 10.1, "Rh": 14.3}}, "structure": {"cell": {"a": 5.391, "c": 7.636}, "sites": [["Nb", "1a", 0, 0, 0], ["Fe", "1c", 0.5, 0.5, 0], ["Rh", "1b", 0, 0, 0.5], ["Rh", "1d", 0.5, 0.5, 0.5], ["Rh", "2e", 0, 0.5, 0.5], ["Rh", "2f", 0, 0.5, 0], ["Rh", "8r", 0.2511, 0.2511, 0.25]], "relaxed_in": "r²SCAN", "starting_structure": "a calculated one from the Alexandria database"}, "ground_state": {"method": "r²SCAN", "program": "our DFT code", "energy_above_hull_meV_per_atom": 31, "magnetic_order": "antiferromagnetic"}, "run_times": {"this_property": ["Our DFT code, r²SCAN single point with Bader charges (32 atoms, 360 k-points, spin-polarised): 2.9 min on 16 vCPUs (Intel Xeon)."]}}